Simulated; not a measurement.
{"step": "Sc(Me-amd)Cp2* → Sc(cyclo[CCHCHCHCH])(Me-amd)(Cp)* + H*", "covered_by": "CH3*, 14 in the cell, or 6.9 a nm²", "abbreviations": {"Me-amd": "N,N'-dimethylacetamidinate, C4H9N2", "Cp": "cyclopentadienyl, C5H5"}, "face": "Al₃Sc(111)", "about": "Part of a network of reactions for the thermal atomic layer deposition of Al3Sc on itself. The slab was cut from the crystal at rev-vdW-DF2's lattice (a = 4.094 Å), and is 7.3 Å thick, with its lowest 50% of atoms held and Al and Sc outermost. In rev-vdW-DF2 it had the lowest surface energy of 9 endings of 5 low-index faces that aren't polar, each in its smallest cell, at chemical potentials midway between those of the film's equilibria with its two neighbouring solids. In rev-vdW-DF2's tests of this slab with Cl, CO and an adatom, a finer k-mesh than the energies' moved an energy of adsorption by up to 0.03 eV (2.3%), a wider cell (where the site was the same) by 0.04 eV (2.8%), and more held layers by 0.11 eV (7.6%), where the percentages are of those energies' mean size.", "method": "Plane-wave PAW DFT in our DFT code. rev-vdW-DF2 made the structures and vibrations, from starts that learned potentials proposed, and r²SCAN+rVV10, optB88-vdW and RPBE are single points on those structures. optB88-vdW is close kin to rev-vdW-DF2, so their agreement shows little. RPBE has no dispersion, so it binds large fragments too weakly, to the slab and to each other. A star marks what is adsorbed. Energies are electronic, with no zero-point energy unless they say so. PET-MAD ran with D3 dispersion. The slab is Al84Sc28, with its lowest 56 atoms held, in a cell of 2.03 nm² by 30 Å, with a dipole correction. Its k-mesh is 2×2 shifted for structures and 2×2 shifted for energies, which are extrapolated from a Gaussian smearing of 0.2 eV. Each energy had a search for lower electronic states. rev-vdW-DF2's also tested for a magnet, and the other methods have spin only where it found one. In a bond or a structure the slab's atoms are marked (s) and the layer's (l), and z is from the slab's highest atom under the layer alone. Atoms count as bonded within 1.22 times the sum of their covalent radii plus 0.1 Å, and hollows of different stacking aren't told apart. Wavenumbers are with the slab held still, so by the reduced mass the stretch of a bond to one of its atoms is too low, by up to about half where that atom is much the lighter. The layer is held still too, so the stretch of a heavy atom's bond to one of its light atoms can be several times too low. The layer's copies are spectators, and whatever the equation names is added to them. Every structure has that same count, which stay whole on the slab but are arranged anew, and its energy is taken against the layer alone, as its own search arranged it, which needn't be the lowest way. What is added can squeeze the spectators into the rest of a small cell, which can cost more than on a wide face at this coverage. Only a metal atom that is added, bare or in a complex, may bond to spectators, and not if one of its ligands is their like. Any other bond to one counts as another species, and so as another step. Whether such a layer would form, or last at a process's temperature, isn't tested here. Each reactant and product is at its lowest found, in a cell of its own with the whole layer. But Sc(Me-amd)Cp2* was sought by landing the free molecule, so a lower form may lie behind a barrier. A path may pass through such a form, and the values still count from the given one.", "the_layer_alone_in_rev-vdW-DF2": {"copies_by_their_bonds": {"C to 1 Al and 1 Sc": 14}}, "search": "The learned potential PET-MAD began 18 scans and 40 guesses with the bonds half made, tried tops in 64 further arrangements of the spectators, and refined the lowest. DFT tried 3 of its lowest paths, and a lower one may exist. Moves between sites, of the spectators too, are taken to be faster than the step.", "known_errors": ["Against 15 barriers of small molecules on Ru, Rh, Ir and NiAl, derived from measurements (three are those of functionals that match molecular beams, one of them RPBE), the mean absolute error was 0.41 eV (46% of the mean size) in rev-vdW-DF2, 0.50 (55%) in r²SCAN+rVV10, 0.35 (39%) in optB88-vdW and 0.16 (18%) in RPBE. On average rev-vdW-DF2 put the 7 from the gas 0.56 eV (77%) too low, the 5 splittings on the surface 0.29 eV (31%) too low and the 3 recombinations 0.28 eV (22%) too high. In rev-vdW-DF2, 29 differences between them of over 0.2 eV (0.87 on average) were 58% off, and 86% had the right sign. So rev-vdW-DF2 missed our pass mark (0.2 eV and 25%, with differences under 50% off and 85% right in sign). RPBE met it. Trends between faces are barely tested. No measured case had a halogen, a precursor or a large ligand, or was on Mo or a silicide.", "In all 26 whole reactions that were checked against tabulated enthalpies (of metal halides, carbonyls and RuO₄), all four methods put the way from the gaseous precursor to the film too far uphill, by a mean 1.6 to 1.9 eV a molecule (47% to 57% of the mean size). Their spread doesn't show this error, and how it's shared among the steps is unknown.", "That check is of clean faces. Among spectators only two values were checked, water's binding among O on Ru and CO's barrier to burning among O on Rh (with 0.44 of a layer, against the measured 0.5), and the mean absolute error was 0.18 eV (20% of the mean size) in rev-vdW-DF2, 0.33 (37%) in r²SCAN+rVV10, 0.18 (21%) in optB88-vdW and 0.27 (30%) in RPBE. These are too few for a pass.", "A lower arrangement may exist. A fragment that is no step's reactant has seldom had such a start.", "Of 161 random states and tops on covered faces, a search twice as long from another seed found one lower by over 0.1 eV for 29 (18%), by 1.12 eV at most, and only a higher one for 25. It found one for 1 of the 2 that had none.", "In 14 random cases with no spin in the narrower cells, VASP's r²SCAN+rVV10 gave the saddles' heights over their two ends within 0.008 eV of this program's on average (1.0% of their mean size), and 0.04 eV at worst."], "outcome": "The top is a saddle that was converged on DFT's forces, with a negative curvature along its mode. DFT relaxations from its two sides gave the structures before and after it. Those could stop at 0.05 eV/Å, so either may be a shelf and no true minimum.", "top_above_the_reactants_eV": {"covered": {"rev-vdW-DF2": 1.96, "r²SCAN+rVV10": 2.01, "optB88-vdW": 1.99, "RPBE": 2.93, "range": "0.97 eV, 44% of their mean size (0.05 eV without RPBE)"}}, "top_above_the_free_molecule_eV": {"covered": {"rev-vdW-DF2": 1.28, "r²SCAN+rVV10": 1.29, "optB88-vdW": 1.06, "RPBE": 3.35, "range": "2.29 eV, 131% of their mean size (0.23 eV without RPBE)", "signs": "agree"}}, "rates": {"about": "By transition-state theory, at kT/h over the highest in free energy of the top and the two sides, with no tunnelling, diffusion or count of equivalent paths. Where two fragments meet, a constant is per site, and is to be multiplied by both coverages. The adsorbate's atoms vibrate harmonically on a rigid slab, with imaginary modes and those under 50 cm⁻¹ raised to that, which understates the entropy of what is loosely bound. They leave out the layer's own vibrations and the entropy of its arrangements. The products apart have no energy here, so no rise to them is counted.", "°C": [200, 300, 400], "forward": {"rev-vdW-DF2_zero_point_change_to_the_top_eV": -0.21, "rev-vdW-DF2_prefactor_over_the_top_at_300_°C_per_s": "3.2e+12", "log10_rate_constant_per_s": {"rev-vdW-DF2": [-6.2, -2.9, -0.5], "r²SCAN+rVV10": [-6.8, -3.4, -0.9], "optB88-vdW": [-6.6, -3.2, -0.8], "RPBE": [-16.5, -11.4, -7.8], "range": [10.3, 8.5, 7.3], "range_without_RPBE": [0.6, 0.5, 0.4]}}, "from_the_gas": {"about": "Of an ideal gas that is trapped at every collision, and then either leaves or takes this step, on 15 sites a nm². It assumes a free way to where the path begins, which may be a ready hole in the layer, so the real chance may be orders of magnitude lower.", "collisions_per_site_and_s_at_10_Pa": [5000.0, 4500.0, 4200.0], "log10_chance_per_collision_if_the_way_in_is_free": {"rev-vdW-DF2": [-18.7, -16.4, -14.7], "r²SCAN+rVV10": [-18.8, -16.5, -14.8], "optB88-vdW": [-16.3, -14.5, -13.1], "RPBE": [-40.8, -34.7, -30.3], "range": [24.5, 20.2, 17.2], "range_without_RPBE": [2.5, 2.0, 1.7]}}}, "in_rev-vdW-DF2": {"apart": {"Sc(Me-amd)Cp2*": "it lies clear of the slab"}, "along_the_path": {"before": {"eV_against_the_top_on_the_structures_mesh": -1.3, "parting_C25–H26_Å": 1.1, "bonded": "no bond to the slab"}, "top": {"eV_against_the_top_on_the_structures_mesh": 0.0, "parting_C25–H26_Å": 1.7, "bonded": "C to 1 Sc; H to 1 Al and 1 Sc"}, "after": {"eV_against_the_top_on_the_structures_mesh": -0.55, "parting_C25–H26_Å": 2.88, "bonded": "C to 1 Sc; H to 2 Al and 1 Sc"}}, "at_the_top": {"bonds_to_the_slab_Å": {"C25–Sc(s)": [2.38], "H26–Sc(s)": [1.98], "H26–Al(s)": [1.98]}, "own_bonds_Å": {"Sc1–N6": 2.18, "C2–N6": 1.44, "Sc1–C7": 2.61, "N6–C7": 1.34, "C7–C8": 1.51, "Sc1–N12": 2.19, "C7–N12": 1.33, "N12–C13": 1.44, "Sc1–C17": 2.51, "Sc1–C19": 2.48, "C17–C19": 1.42, "Sc1–C21": 2.48, "C19–C21": 1.42, "Sc1–C23": 2.5, "C21–C23": 1.42, "Sc1–C25": 2.58, "C17–C25": 1.44, "C23–C25": 1.43, "Sc1–C27": 2.52, "Sc1–C29": 2.52, "C27–C29": 1.42, "Sc1–C31": 2.5, "C29–C31": 1.42, "Sc1–C33": 2.47, "C31–C33": 1.42, "Sc1–C35": 2.5, "C27–C35": 1.41, "C33–C35": 1.42}, "bader_charge_e": -0.9, "bader_charges_e": {"Sc1": 1.79, "C2": 0.37, "N6": -1.22, "C7": 1.01, "C8": 0.01, "N12": -1.2, "C13": 0.38, "C17": -0.17, "C19": -0.18, "C21": -0.13, "C23": -0.16, "C25": -0.44, "C27": -0.12, "C29": -0.15, "C31": -0.15, "C33": -0.18, "C35": -0.14}, "work_function_eV": {"the_layer_alone": 3.52, "with_it": 3.4}, "wavenumbers_cm-1": "1033i 31 43 47 48 61 65 67 87 88 102 108 111 132 140 152 163 198 211 226 234 245 256 266 286 292 331 368 381 539 549 551 573 589 606 609 610 747 750 765 767 774 786 821 824 834 834 836 861 862 871 948 1000 1004 1007 1017 1018 1040 1052 1061 1069 1079 1090 1110 1117 1127 1144 1157 1209 1248 1250 1270 1324 1342 1357 1362 1381 1383 1398 1400 1420 1423 1427 1433 1438 1440 1449 1451 1477 1530 2846 2871 2907 2908 2940 2949 2992 3000 3056 3089 3107 3111 3116 3126 3129 3142 3147 3153", "to_the_nearest_spectators_Å": ["H18–H(l) 1.88", "H5–H(l) 2.15", "H5–H(l) 2.24"]}}, "notes": ["Sc(Me-amd)Cp2* is bound differently on the clean face (C to 1 Sc (×5)), so the two faces' values are of unlike states.", "The two faces' tops are bound in unlike ways, so their difference includes a change of path.", "In RPBE the reactant lies above the free molecule at this structure, so barriers and rates from that state mean little there."], "run_times": ["a search for a fragment's layers with the learned potential PET-MAD (224 atoms): 5,656 s on 16 vCPUs (AMD EPYC).", "anneals by molecular dynamics, and relaxations with a learned potential, and not DFT (168 atoms): 98 s on one shared H100.", "relaxations with a learned potential, and not DFT (168 atoms): 2 s on one shared H100.", "rev-vdW-DF2 relaxation of a slab in our DFT code, 4 runs (168 atoms): 112 to 156 s each on 16 vCPUs (AMD EPYC, Intel Xeon).", "rev-vdW-DF2 single point on a slab in our DFT code, with a search for lower electronic states, 4 runs (168 to 204 atoms): 53 to 871 s each on 16 vCPUs (AMD EPYC, Intel Xeon).", "a search for a fragment's poses with the learned potential PET-MAD (148 atoms): 2,035 s on 16 vCPUs (AMD EPYC).", "a search for a step's saddles with the learned potential PET-MAD, 2 runs (148 to 204 atoms): 3,866 to 3,871 s each on 16 vCPUs (AMD EPYC).", "a search for a fragment's poses among spectators with the learned potential PET-MAD (204 atoms): 1,320 s on 16 vCPUs (AMD EPYC).", "rev-vdW-DF2 search for a saddle and its ends in our DFT code, with the learned potential PET-MAD choosing the steps (204 atoms): 2,143 s on 16 vCPUs (AMD EPYC).", "r²SCAN+rVV10 single point on a slab in our DFT code, with a search for lower electronic states, 2 runs (168 to 204 atoms): 235 to 254 s each on 16 vCPUs (Intel Xeon).", "optB88-vdW single point on a slab in our DFT code, with a search for lower electronic states, 2 runs (168 to 204 atoms): 75 to 95 s each on 16 vCPUs (Intel Xeon).", "RPBE single point on a slab in our DFT code, with a search for lower electronic states, 2 runs (168 to 204 atoms): 68 to 75 s each on 16 vCPUs (AMD EPYC, Intel Xeon).", "rev-vdW-DF2 force constants of an adsorbate by finite differences in our DFT code, 6 runs (204 atoms): 1,131 to 1,794 s each on 16 vCPUs (AMD EPYC, Intel Xeon)."]}